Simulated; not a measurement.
{"formula": "NaZr2F8", "space_group": "C2/m", "property": "plasma frequency and Fermi velocity", "method": {"name": "r²SCAN", "program": "The DFT code and BoltzTraP2 26.3.1", "known_error": "In our tests on 28 metals, its plasma frequencies missed the measured ones by 13% in the median and were mostly too high, most of all in the magnets Fe and FeSn, at 1.7 and 2.6 times the measured."}, "notes": ["BoltzTraP2 interpolated the bands from 1269 irreducible k-points. The sums over the Fermi surface are at 300 K, without spin–orbit coupling. The plasma frequency is Drude's, unscreened. All electrons are taken to have one mean free path λ, which isn't calculated. Correlations that make electrons heavier are left out.", "These are the figures of the magnetic order that is given, and can change much with that order.", "The remaining notes are on the crystal's structure and ground state.", "Without a U, r²SCAN can turn an insulating oxide or halide with moments into a metal.", "r²SCAN can give a metal moments that are too large, or that the real one lacks, and can choose the wrong order."], "caution": "The crystal's structure or ground state is in some doubt; see the notes after the results.", "values": {"plasma_frequency_eV": 1.1, "rms_fermi_velocity_1e5_m_per_s": 1.31, "resistivity_times_mean_free_path_1e-16_ohm_m2": 56.9, "lowest_plasma_frequency_eV": 0.25, "highest_plasma_frequency_eV": 1.58, "resistivity_times_mean_free_path_along_best_axis_1e-16_ohm_m2": 28.9, "resistivity_times_mean_free_path_along_worst_axis_1e-16_ohm_m2": 756, "spin_polarisation_of_current_percent": 100}, "structure": {"cell": {"a": 6.65, "b": 9.78, "c": 4.114, "beta": 103.03}, "sites": [["Na", "2a", 0, 0, 0], ["Zr", "4h", 0, 0.3171, 0.5], ["F", "4g", 0, 0.251, 0], ["F", "4i", 0.3964, 0, 0.2195], ["F", "8j", 0.1945, 0.1381, 0.5738]], "relaxed_in": "r²SCAN", "starting_structure": "a calculated one from the Alexandria database"}, "ground_state": {"method": "r²SCAN", "program": "dft", "energy_above_hull_meV_per_atom": 48, "magnetic_order": "ferromagnetic", "kind_of_order_is_decided_in_this_method": false}, "notes_on_the_results": {"notes": ["The plasma frequency is 1.58 eV at 12° from c, 1.04 at 12° from the normal to the bc plane and 0.25 along b, with a root mean square of 1.10.", "The resistivity times λ is 28.9 × 10⁻¹⁶ Ω m² at 6° from c, 59.6 at 6° from the normal to the bc plane and 756 along b, with a harmonic mean of 56.9.", "The mean plasma frequency is 1.10 eV for the majority spin and 0.00 eV for the minority spin, which add in squares. In these sums the two spins have 0.32 and 0.00 states per eV and atom. With one relaxation time, the current's spin polarisation is 100%, in favour of the majority spin.", "The remaining notes are on the crystal's structure and ground state.", "The magnetic order is undecided, since the lowest states are too close to rank with confidence.", "The ground state's Fermi level lies about 0.6 eV above a gap of about 5.8 eV, with 1 electron between them for every 11 atoms, and about 0.5 eV below a gap of about 0.3 eV, with 1 hole between them for every 11 atoms."]}, "run_times": {"this_property": ["r²SCAN single point with band energies, 5 runs (11 atoms, 768 k-points, spin-polarised): from 28 s (bands at 172 k-points) to 84 s (bands at 320 k-points) on 16 vCPUs (Intel Xeon), summing to 4.3 min.", "BoltzTraP2, band interpolation and Boltzmann transport, 3 runs (11 atoms, 2 bands): from 2 s (172 irreducible k-points) to 6 s (1,269 irreducible k-points) on 4 vCPUs (AMD EPYC), summing to 11 s.", "Together these used 69 vCPU-minutes."]}}